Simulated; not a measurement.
{"formula": "CrNb4S8", "space_group": "P6_3/mmc", "property": "relaxed structure and formation energy", "method": {"name": "r²SCAN", "program": "dft", "known_error": "On magnetic metals in our tests, it missed measured formation enthalpies by 0.08 eV per atom and volumes by 2% on average. Its competing phases and elements may have used any of our builds. Put on one zero, their energies agreed within 0.13 meV per atom in nine of ten, but about one magnetic run in fifty ended in another state."}, "notes": ["A learned potential took the relaxation's first steps, and DFT finished it. No distortion of lower symmetry was looked for, except any that an order of spins or orbitals brings, so the crystal may be unstable against one.", "The hull is built from a list of measured and predicted phases of these elements, in the same method. Most of those were relaxed by a learned potential and then loosely by DFT, which in a few left the potential's cell as it was.", "In our tests the cohesive energies of 22 transition metals missed by 0.4 eV per atom on average, and a compound carries its elements' errors in proportion.", "The states at the Fermi level are averaged over about 0.1 eV.", "A label such as Nb1 counts that element's sites, in the structure's order.", "The formation energy is relative to antiferromagnetic bcc Cr, bcc Nb and orthorhombic S₈.", "Our list of phases has no other structure of this formula, so none was compared.", "Without a U, r²SCAN can turn an insulating sulfide or selenide with moments into a metal, as r²SCAN did GaV₄S₈ in our tests, though most such metals had no gap in HSE06 either.", "r²SCAN can give a metal moments that are too large, or that the real one lacks, and can choose the wrong order."], "structure": {"cell": {"a": 6.682, "c": 12.106}, "sites": [["Cr", "2a", 0, 0, 0], ["Nb", "2b", 0, 0, 0.25], ["Nb", "6h", 0.4937, 0.9874, 0.25], ["S", "4f", "1/3", "2/3", 0.1185], ["S", "12k", 0.1661, 0.3322, 0.6212]], "relaxed_in": "r²SCAN", "before_relaxation": {"source": "a calculated one from the Materials Project", "space_group": "P6_3/mmc", "cell": {"a": 6.7, "c": 12.116}, "sites": [["Cr", "2a", 0, 0, 0], ["Nb", "2b", 0, 0, 0.25], ["Nb", "6h", 0.4936, 0.9872, 0.25], ["S", "4f", "1/3", "2/3", 0.1179], ["S", "12k", 0.166, 0.332, 0.6206]]}}, "values": {"formation_energy_eV_per_atom": -1.311, "energy_above_hull_meV_per_atom": 0, "cohesive_energy_eV_per_atom": 5.38, "band_gap_eV": 0.0, "states_at_fermi_level_per_eV_per_atom": 0.26, "unenhanced_sommerfeld_coefficient_mJ_per_K2_per_mol_of_atoms": 0.61, "density_g_per_cm3": 4.83, "volume_Å3_per_atom": 18.0, "magnetic_order": "antiferromagnetic", "kind_of_order_is_decided_in_this_method": true, "net_moment_μB_per_formula_unit": 0.0, "dimensions_of_bonding": 3, "is_polar": false, "nearest_neighbours_Å": {"Cr–S": 2.42, "Nb–S": 2.45}, "neighbours": {"Cr": "6 S at 2.42 Å and 2 Nb at 3.03 Å [CrS₆ octahedron, angles 87 to 93°]", "Nb1": "6 S at 2.47 Å, 2 Cr at 3.03 Å and 6 Nb at 3.34 Å [NbS₆ trigonal prism]", "Nb2": "6 S (2 at 2.45 and 4 at 2.51 Å) and 6 Nb (2 at 3.22, 2 at 3.34 and 2 at 3.47 Å) [NbS₆ trigonal prism]", "S1": "3 Nb at 2.45 Å", "S2": "1 Cr at 2.42 Å and 3 Nb (1 at 2.47 and 2 at 2.51 Å)"}, "lowest_mixture_of_other_formulas": [{"formula": "CrNb3S6", "space_group": "P6_322", "share_of_atoms": 0.769, "formation_energy_eV_per_atom": -1.316, "structure_is_from": "the Materials Project"}, {"formula": "NbS2", "space_group": "R3m", "share_of_atoms": 0.231, "formation_energy_eV_per_atom": -1.213, "structure_is_from": "the Materials Project"}], "energy_above_that_mixture_meV_per_atom": -18}, "measured": ["The measured magnetic order is antiferromagnetic, at 4.2 K (quoted by Guo et al., arXiv:2207.07592, 2022).", "A real order can be non-collinear, or repeat over a longer distance than any of the few arrangements that are calculated."], "notes_on_the_results": {"notes": ["Through its 6 S, Cr shares faces with 2 Nb, and corners with 12 Nb. Through its 6 S, Nb1 shares faces with 2 Cr, and edges with 6 Nb. Through its 6 S, Nb2 shares edges with 6 Nb, and corners with 4 Cr.", "The relaxed crystal is itself among the listed phases, one from the Materials Project, and the Materials Project or the COD lists a sample in its space group."]}, "run_times": {"relaxation_and_ground_state": ["r²SCAN single point, 2 runs (26 atoms): 19 s (144 k-points, light settings) and 24 s (32 k-points, spin-polarised) on 4 vCPUs (AMD EPYC).", "r²SCAN single point, 13 runs (spin-polarised): from 6 s (26 atoms, 75 k-points, light settings) to 2.1 min (52 atoms, 128 k-points) on 16 vCPUs, summing to 8.6 min.", "r²SCAN relaxation, 3 runs (spin-polarised): from 39 s (26 atoms, 144 k-points, 7 steps) to 78 s (52 atoms, 54 k-points, 5 steps) on 16 vCPUs, summing to 2.7 min.", "r²SCAN single point with band energies (52 atoms, 128 k-points, bands at 68 k-points, spin-polarised): 3.0 min on 16 vCPUs (AMD EPYC).", "Together these used 3.9 vCPU-hours."]}}